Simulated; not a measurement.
{"formula": "NiSnAs", "space_group": "P2_1/c", "property": "Mössbauer parameters", "of": {"nucleus": "119Sn"}, "method": {"name": "r²SCAN", "program": "dft", "known_error": "In our tests its isomer shifts missed 27 measured ones by 0.12 mm/s on average, and its splittings were typically a quarter off, and too large for tin(II)."}, "notes": ["The parameters are for atoms at rest. Velocities are for the γ ray of 23.87 keV. The splitting has the sign of eQVzz, for the excited level's tabulated quadrupole moment Q of −132 mb (Stone, IAEA, INDC(NDS)-0833, 2021).", "The isomer shift is against CaSnO₃ or SnO₂, from the density at the nucleus by a straight line that is fitted to the measured shifts of 27 sites. How well it ranks similar crystals hasn't been tested.", "Spin–orbit coupling is left out, which can move the gradients at and beside Sn. In our tests it moved some heavy elements' by next to nothing, and Bi's in Bi₂Se₃ by over half."], "structure": {"cell": {"a": 6.27, "b": 6.205, "c": 6.296, "beta": 117.91}, "sites": [["Ni", "4e", 0.2076, 0.0149, 0.2088], ["Sn", "4e", 0.3456, 0.6376, 0.1397], ["As", "4e", 0.1533, 0.1384, 0.8351]], "relaxed_in": "r²SCAN", "starting_structure": "a calculated one from the Alexandria database"}, "values": {"sites": {"Sn": {"isomer_shift_mm_per_s": 2.22, "quadrupole_splitting_mm_per_s": 0.79, "Vzz_1e21_V_per_m2": -9.23, "asymmetry": 0.46, "Vzz_axis": "at 15° to its shortest bond (to Ni)"}}}, "ground_state": {"method": "r²SCAN", "program": "dft", "energy_above_hull_meV_per_atom": 0, "magnetic_order": "none"}, "notes_on_the_results": {"notes": ["By Löwdin's projections, Sn's valence shell holds 1.56 s and 2.46 p electrons, of which the p orbital along the axis of Vzz holds 0.91 electrons, and the two across it 0.77 each on average. These counts move charge from anions to cations, so they compare only between sites with like neighbours, and to about 0.03 electron. In our tests an imbalance of under 0.2 electron followed the gradient poorly. In a few test crystals an s electron was worth about +3.6 mm/s of shift, and a p electron −0.4."]}, "run_times": {"this_property": ["r²SCAN single point with electric field gradients, 2 runs (12 atoms): 22 s (384 k-points) and 34 s (840 k-points) on 16 vCPUs (AMD EPYC).", "r²SCAN single point (12 atoms, 384 k-points): 14 s on 16 vCPUs (AMD EPYC).", "Together these used 19 vCPU-minutes."]}}